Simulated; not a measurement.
{"formula": "Ba3ZnB5O10(PO4)", "space_group": "Pmn2_1", "property": "large polarons", "method": {"name": "r²SCAN, by Fröhlich's model and Feynman's solution of it, from the band masses, the Born charges and the vibrations at Γ", "program": "dft", "known_error": "In our tests on six simple semiconductors and halides, the electrons' coupling lay within 20% of the value that follows from measurements in five (listed by Devreese, arXiv:cond-mat/0004497) and was half of it in CuCl (whose measured phonon we took from memory), and holes, edges of d or f bands and compounds of Pb, Bi or Po weren't tested."}, "notes": ["Masses are in electron masses, at the polar phonons' energy from each band edge, and α is the Fröhlich coupling. The model leaves out short-range forces, which can trap a carrier whatever its α.", "Here k is in the reciprocal vectors of the cell that is given.", "The remaining notes are on the crystal's structure and ground state.", "The gap in r²SCAN is typically 20 to 30% too narrow, by our tests."], "caution": "Some of these results are doubtful; see the notes after them.", "values": {"electron_frohlich_coupling": 3.24, "electron_polaron_binding_meV": 165, "electron_polaron_mass_m_e": 1.2, "hole_frohlich_coupling": null, "hole_polaron_binding_meV": null, "hole_polaron_mass_m_e": null, "mean_longitudinal_polar_phonon_meV": 49}, "structure": {"cell": {"a": 10.372, "b": 7.083, "c": 8.222}, "sites": [["Ba", "2a", 0, 0.0286, 0], ["Ba", "4b", 0.2305, 0.4357, 0.2133], ["Zn", "2a", 0, 0.2406, 0.6081], ["B", "2a", 0, 0.5927, 0.4352], ["B", "4b", 0.1224, 0.8989, 0.4503], ["B", "4b", 0.2377, 0.0523, 0.7006], ["P", "2a", 0, 0.5663, 0.9362], ["O", "2a", 0, 0.3895, 0.0456], ["O", "2a", 0, 0.4025, 0.4178], ["O", "2a", 0, 0.5208, 0.7536], ["O", "2a", 0, 0.9708, 0.5102], ["O", "4b", 0.1157, 0.689, 0.4334], ["O", "4b", 0.1231, 0.6812, 0.9762], ["O", "4b", 0.1538, 0.1898, 0.7386], ["O", "4b", 0.1538, 0.9878, 0.2929], ["O", "4b", 0.2276, 0.9303, 0.5688]], "relaxed_in": "r²SCAN", "starting_structure": "a calculated one from the Materials Project"}, "ground_state": {"method": "r²SCAN", "program": "dft", "energy_above_hull_meV_per_atom": 0, "magnetic_order": "none"}, "notes_on_the_results": {"notes": ["ε∞ is 2.88 and ε₀ is 8.71, and 1/ε∞ − 1/ε₀, as a mean over directions, is 0.233. The longitudinal polar modes that screen most lie between 16 and 157 meV. One mean stands for them only roughly.", "Electrons, at Γ: the conductivity mass is 0.58, and α uses ⟨√m⟩² = 0.58. Summed over the polar modes, α is 3.24, and with a mean phonon of 49 meV the length √(ħ/2mω) is 11.6 Å. The polaron is bound by 165 meV, and its mass is 1.2.", "Holes, at the zone-boundary point k = (0.5, 0, 0.5): the conductivity mass is 12, and α uses ⟨√m⟩² = 17, over 2 bands. Summed over the polar modes, α is 17.80, and with a mean phonon of 49 meV the length √(ħ/2mω) is 2.1 Å. The polaron is bound by 1780 meV, and its mass is 31000. With the band's anisotropy, the coupling is taken to add to the polaron's mass as α = 19.67 would in a round band. The bands' mixing, which is left out, would make the polaron heavier. By direction and band, the masses run from about 6.3 to 100 or more, so one mass stands for them only roughly. The polaron's binding and mass are unsure, since so strongly coupled a carrier may well trap itself and hop, which a large polaron's model doesn't describe. None of these numbers for the holes counts as a value, since in r²SCAN another valley at a point near k = (0.3, 0, 0), or a flat stretch of the band, lies within 0.05 eV of their edge, and the model leaves that out."]}, "run_times": {"this_property": ["r²SCAN DFPT Γ-point phonons, permittivity and Born charges with their ground state (48 atoms, 24 k-points, further k-points of its own for the field's response): 4.1 min on 16 vCPUs (AMD EPYC).", "r²SCAN single point with band energies, 4 runs (48 atoms, 24 k-points): from 19 s (bands at 7 k-points) to 50 s (bands at 56 k-points) on 16 vCPUs (AMD EPYC), summing to 2.3 min.", "Together these used 1.7 vCPU-hours."]}}